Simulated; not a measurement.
{"formula": "AuGe2Te2", "space_group": "C2/c", "property": "Mössbauer parameters", "of": {"nucleus": "197Au"}, "method": {"name": "r²SCAN+rVV10", "program": "dft", "known_error": "Those of linear gold(I) were 11 to 38% too small, and those of square-planar gold(III) up to 1.9 mm/s off, most of all where the measured one is near zero."}, "notes": ["Spin–orbit coupling is left out, which can move the gradients at and beside Au and Te. In our tests it moved some heavy elements' by next to nothing, and Bi's in Bi₂Se₃ by over half."], "values": {"sites": {"Au": {"isomer_shift_mm_per_s": null, "quadrupole_splitting_mm_per_s": -0.99, "Vzz_1e21_V_per_m2": -8.47, "asymmetry": 0.79, "Vzz_axis": "along c"}}}, "structure": {"cell": {"a": 11.929, "b": 5.95, "c": 7.762, "beta": 111.28}, "sites": [["Au", "4e", 0, 0.1795, 0.25], ["Ge", "8f", 0.1096, 0.105, 0.6127], ["Te", "8f", 0.1653, 0.4613, 0.8438]], "relaxed_in": "r²SCAN+rVV10", "starting_structure": "a calculated one from the Alexandria database"}, "ground_state": {"method": "r²SCAN+rVV10", "program": "dft", "energy_above_hull_meV_per_atom": 111, "magnetic_order": "none"}, "notes_on_the_results": {"notes": ["The parameters are for atoms at rest. Velocities are for the γ ray of 77.3 keV. The splitting has the sign of eQVzz, for the ground level's tabulated quadrupole moment Q of +547 mb (Stone, IAEA, INDC(NDS)-0833, 2021).", "At Au the isomer shift comes out as +2.40 mm/s.", "By Löwdin's projections in the DFT code, Au's d orbitals hold 9.54 electrons, and dxy + dx²−y² − (dxz + dyz)/2 − dz² is 0.00, with z along the axis of Vzz. These counts move charge from anions to cations, so they compare only between sites with like neighbours, and to about 0.03 electron. A positive imbalance makes Vzz more positive, but uneven p orbitals, which aren't counted, often outweigh it.", "The isomer shift is against a source in Pt, from the density at the nucleus by a straight line that is fitted to the measured shifts of 12 sites. It misses those by nearly a fifth of their range, so the shift isn't given as a value."]}, "run_times": {"this_property": ["r²SCAN+rVV10 single point with electric field gradients (10 atoms, 1,728 k-points): 45 s on 16 vCPUs (Intel Xeon).", "r²SCAN+rVV10 single point with electric field gradients on a coarser k-mesh as a check (10 atoms, 810 k-points): 53 s on 16 vCPUs (Intel Xeon).", "r²SCAN+rVV10 single point (10 atoms, 400 k-points): 22 s on 16 vCPUs (AMD EPYC).", "Together these used 32 vCPU-minutes."]}}